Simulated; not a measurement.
{"formula": "MgZrRhZn", "space_group": "F-43m", "property": "plasma frequency and Fermi velocity", "method": {"name": "r²SCAN", "program": "The DFT code and BoltzTraP2 26.3.1", "known_error": "In our tests on 28 metals, its plasma frequencies missed the measured ones by 13% in the median and were mostly too high, most of all in the magnets Fe and FeSn, at 1.7 and 2.6 times the measured."}, "notes": ["BoltzTraP2 interpolated the bands from 120 irreducible k-points. The sums over the Fermi surface are at 300 K, without spin–orbit coupling. The plasma frequency is Drude's, unscreened. All electrons are taken to have one mean free path λ, which isn't calculated. Correlations that make electrons heavier are left out."], "values": {"plasma_frequency_eV": 4.63, "rms_fermi_velocity_1e5_m_per_s": 4.71, "resistivity_times_mean_free_path_1e-16_ohm_m2": 11.0}, "structure": {"cell": {"a": 6.458}, "sites": [["Mg", "4a", 0, 0, 0], ["Zr", "4b", 0.5, 0.5, 0.5], ["Rh", "4c", 0.25, 0.25, 0.25], ["Zn", "4d", 0.75, 0.75, 0.75]], "relaxed_in": "r²SCAN", "starting_structure": "a calculated one from the Alexandria database"}, "ground_state": {"method": "r²SCAN", "program": "dft", "energy_above_hull_meV_per_atom": 70, "magnetic_order": "none"}, "notes_on_the_results": {"notes": ["On their own k-mesh, these sums have 0.62 states per eV and atom at the Fermi level."]}, "run_times": {"this_property": ["r²SCAN single point with band energies, 3 runs (4 atoms, 9×9×9 k-mesh): from 7 s (bands at 47 k-points) to 16 s (bands at 320 k-points) on 4 vCPUs (AMD EPYC), summing to 34 s.", "BoltzTraP2, band interpolation and Boltzmann transport, 2 runs (4 atoms, 3 bands): 8 s (120 irreducible k-points) and 9 s (47 irreducible k-points) on 4 vCPUs (AMD EPYC).", "Together these used 3.4 vCPU-minutes."]}}